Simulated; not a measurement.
{"film": "amorphous In–Zn oxide (In:Zn = 1:1)", "defect": "one added H", "series": "Added H atoms in amorphous In–Zn oxide (In:Zn = 1:1), from site to site", "method": "Plane-wave PAW DFT in our DFT code, at the one k-point (¼, ¼, ¼) and at the film's own fixed lattice. r²SCAN found the structures, with the middle of a smooth cutoff at 330 eV in the searches and then at 540 eV. HSE06, DD-PBE0 and HISS are single points at those structures, at 510 eV. DD-PBE0 has 1/ε∞ = 0.248 of exact exchange, by the film's calculated ε∞, and HISS is a double range-separated hybrid. An even number of electrons was relaxed without spin, and then tested for a lower magnetic state in r²SCAN, but in the hybrids only at saddles with a narrow gap. \"HSE06, relaxed\" is no single point, but has each structure converged again in HSE06. At each charge DFT relaxed starting structures about the site, and for a full shell that stayed there a learned potential proposed more. The lowest form at the site was taken, which needn't be the lowest in the cell. Where hops were searched, it then settled, step by step, into any lower minimum that it reaches with its electrons kept, either over less than 0.2 eV or, if that minimum is no hop away, by a way no higher than its lowest hop. Values are for the settled form unless they say otherwise. H was searched throughout one sphere, of radius 3.5 Å about an O, so its forms lie at different places. At +1 it's a hydroxyl. At −1 it was searched as H⁻ on metal, and separately as a hydroxyl beside two electrons that metals trap within 4.2 Å of the H, and a level takes the lower of those in each method unless it says otherwise. That second search mostly began by drawing two metals together as the O between them made way. It had no learned potential, hops or settling, so how fast its form arises is unknown, and charge 0 wasn't started from it. A hop moves an O or H by over 1.5 Å to another site, or changes what an H is bonded to. It keeps any trapped electrons at every minimum and saddle on its way, and in r²SCAN has a barrier back of at least 0.15 eV. Its barrier is r²SCAN's highest saddle over the start, with no zero-point energy or correction for images. Where it has several, those within 0.1 eV of that one were tested too, and some lower ones, as where its prefactor is large. Its rate adds the waiting time over any of them that lengthens the wait by a quarter or more in some method. An untested one may still be the slowest. A rate is along that one way, and counts no time in any minimum but the start. A hop's end may fall further. A single hop may be undone, so these aren't the activation energies of diffusion. Climbing-image nudged elastic bands (NEBs) ran towards the likeliest neighbouring minima. A saddle was sought at each hump, and any that converged was relaxed down both sides, until saddles, or NEBs with no hump, joined the two ends, or a few rounds had run. The lowest hops found are given, with each sort of end in turn. Rates are from harmonic transition-state theory with quantum modes and no thermal expansion, times Skodje and Truhlar's tunnelling factor for a parabolic barrier. A prefactor is one saddle's rate divided by exp(−barrier/kT), so it includes the zero-point energy, which the barrier leaves out. Every method's rate has r²SCAN's prefactor, in which any other mode within 15 cm⁻¹ of zero counts as 15. The modes are the whole cell's, at the lower cutoff. Structures and charges are r²SCAN's. In, Ga and Zn count as bonded to O within 2.65, 2.35 and 2.5 Å, and to H within 2.45, 2.2 and 2.25. A bond to O is broken or made if it passes that by 0.15 Å on both sides. Coordinates are in Å from the O, the vacant site, the H or the middle of two H.", "film's_making": "The film is modelled by 7 cubic, periodic and stoichiometric cells of 162 atoms, with no surface and no hydrogen of their own. A learned potential cooled each from a melt, at 10 K/ps from 1,900 to 700 K, at no pressure. 5 more of this film's cells were dropped for beginning to crystallise. r²SCAN relaxed the cells to zero pressure, though a cube keeps a shear stress of about 1 GPa, and aged them: it put a vacancy (neutral, and +2) or a proton at each O, or a hydride beside each metal atom, relaxed, undid that and relaxed again, and kept any form that was over 0.04 eV lower with no O–O or metal–metal bond. A wider search can still find lower ones. A sputtered or ALD film isn't made so, and its structure may differ.", "known_errors": "At 34 sites r²SCAN's search was repeated with twice the effort and another seed. Of their 50 lowest barriers, 37 stayed within 0.05 eV. The rest moved by a median of 24%, and three several-fold, mostly as the defect began in another form. At the full cutoff and with opposite finite differences, 12 hops' r²SCAN prefactors moved by 0.08 of a decade (root mean square; 20%), but the harmonic approximation itself wasn't tested. Converged again in cells eight times as large, in r²SCAN at the lower cutoff, 61 barriers moved by 0.10 eV (root mean square; 12% of their mean), and most where the defect rearranges the film widely. Nine more had saddles whose filled level lay over r²SCAN's conduction edge or within 0.3 eV of it, and at least four of those ionised. Even with their electrons kept at the defect, the nine fell by 25% on average (17% in HSE06 at those structures), and two by over 75%. At the same structures, 31 r²SCAN barriers differed in VASP by 0.05 eV (root mean square; 6%). Against the RPA at the same structures, 36 barriers of defects with H were on average 12% lower in r²SCAN, and 7 to 8% in HSE06 and DD-PBE0, while HISS's scattered by 12%. For 24 of bare vacancies, the root mean square difference was 5% in HSE06 and DD-PBE0, 10% in r²SCAN and 14% in HISS. ", "lab_check": "We found no measurement of single hops in a film, or of H⁻'s, so only H⁺'s long-range diffusion was tested. For H⁺ in crystalline In₂O₃, HSE06's diffusivity at 450 °C was 6 times the measured one, within our bar of 30 times, but its activation energy was 44% (0.21 eV) too high, which misses our bar of 25%. In amorphous InGaZnO₄, HSE06's diffusivity (a geometric mean of eight cells) was off from four measured ones by a factor of 12 (from the logarithms' root mean square), within the bar of 30, being about 12 times too low at 100 °C and 19 times too high at 400. Its activation energy was 54% (0.44 eV) over the slope through those four, which misses the bar of 25%, and the other methods' were 46 to 68% over. The search was widened after the first comparison, in which HSE06 had a factor of 14 and 61%. The four are from one study, by way of a later paper's figure, of films rich in H whose ratio we took to be 1:1:1, and don't lie on one line: deuterium's slope up to 200 °C is 0.89 eV, and H's from 300 °C is 1.29. In crystalline ZnO, where we set no bar as measured slopes disagree, HSE06's diffusivity at 300 °C was about 85 times two measured ones, which traps may lower. Models of films' anneals and transistors' drift that were built on like calculations have missed their tests against measurements.", "cell": {"atoms": "In36 Zn36 O90", "side_Å": 12.82, "film's_density_g/cm³": 6.32}, "site": "cell 1, site 76, an O that was chosen at random, apart from its cell's others", "charges": [{"charge": "+1", "start": {"hydrogen_is": "a hydroxyl", "hydrogen": [{"nearest_O_Å": 0.972, "next_O_Å": 2.28, "between_those_O_Å": 2.75, "nearest_O's_metals": "Zn at 2.06 Å (4 O), In at 2.28 Å (6 O), In at 2.29 Å (6 O)", "Bader_charge_e": 0.58}]}, "search": "16 relaxations at neighbouring places, 34 NEBs and 35 saddles", "hops": [{"hop": "the proton moves to another O", "saddles_on_the_way": 1, "H_moves_Å": [1.03], "film's_change": {"furthest_move": "O by 0.53 Å", "move_over_0.5_Å": "1 O", "bonds_broken": "2 In–O and 1 Zn–O"}, "saddle": {"its_unstable_mode_moves_most": "H", "hydrogen": [{"nearest_O_Å": 1.239, "next_O_Å": 1.25, "between_those_O_Å": 2.48, "nearest_O's_metals": "Zn at 2.08 Å (4 O), Zn at 2.09 Å (5 O), In at 2.09 Å (6 O)", "Bader_charge_e": 0.61}], "atoms_within_3.5_Å_of_the_moving_H_xyz": "H 0.00 0.00 0.00; O 0.53 -0.33 -1.07; O -0.61 0.28 1.05; Zn -1.39 -0.96 -1.61; O -0.93 -2.23 -0.10; O 2.12 0.57 1.14; Zn 2.38 -0.81 -0.26; Zn -2.16 1.42 0.44; In 0.55 2.02 1.75; In -1.09 -1.62 2.02; O -2.49 0.65 -1.29; In 1.50 1.14 -2.20; O 1.40 2.73 -0.76; O -1.00 3.10 0.58; Zn 2.04 -0.49 2.71", "imaginary_wavenumber_cm⁻¹": 1015}, "end": {"hydrogen_is": "a hydroxyl", "hydrogen": [{"nearest_O_Å": 0.995, "next_O_Å": 1.86, "between_those_O_Å": 2.85, "nearest_O's_metals": "In at 2.12 Å (6 O), Zn at 2.18 Å (4 O), Zn at 2.25 Å (5 O)", "Bader_charge_e": 0.61}]}, "end_over_the_start_eV": {"r²SCAN": 0.55, "HSE06": 0.48, "DD-PBE0": 0.48, "HISS": 0.42, "HSE06, relaxed": 0.44}, "barrier_eV": {"r²SCAN": 0.75, "HSE06": 0.69, "DD-PBE0": 0.69, "HISS": 0.69, "HSE06, relaxed": 0.64}, "barrier's_range_across_methods": {"eV": 0.11, "percent_of_their_mean": 16}, "zero-point_change_eV": -0.11, "rates": {"100 °C": {"prefactor_THz": 3900.0, "log10_of_the_rate_per_second": {"r²SCAN": 5.5, "HSE06": 6.3, "DD-PBE0": 6.3, "HISS": 6.3, "HSE06, relaxed": 7.0}, "range_in_decades": 1.5, "H's_rate_over_D's": 4.8}, "250 °C": {"prefactor_THz": 1200.0, "log10_of_the_rate_per_second": {"r²SCAN": 7.9, "HSE06": 8.5, "DD-PBE0": 8.4, "HISS": 8.5, "HSE06, relaxed": 8.9}, "range_in_decades": 1.1, "H's_rate_over_D's": 3.1}, "400 °C": {"prefactor_THz": 650.0, "log10_of_the_rate_per_second": {"r²SCAN": 9.2, "HSE06": 9.7, "DD-PBE0": 9.6, "HISS": 9.7, "HSE06, relaxed": 10.0}, "range_in_decades": 0.8, "H's_rate_over_D's": 2.5}}}, {"hop": "the proton moves to another O", "saddles_on_the_way": 3, "at_the_highest": "H turns on its O", "H_moves_Å": [2.96], "film's_change": {"furthest_move": "In by 0.86 Å", "move_over_0.5_Å": "1 In and 1 Zn", "bonds_broken": "3 In–O and 3 Zn–O", "bonds_made": "1 In–O"}, "saddle": {"its_unstable_mode_moves_most": "H", "hydrogen": [{"nearest_O_Å": 0.961, "next_O_Å": 2.21, "between_those_O_Å": 2.79, "nearest_O's_metals": "Zn at 2.06 Å (4 O), In at 2.16 Å (6 O), Zn at 2.27 Å (4 O)", "Bader_charge_e": 0.56}], "atoms_within_3.5_Å_of_the_moving_H_xyz": "H 0.00 0.00 0.00; O -0.51 0.79 -0.23; O -0.65 -1.92 -0.89; Zn -0.84 -0.38 -2.15; O 2.24 0.79 -0.05; In -0.98 -1.95 1.33; In 0.77 2.45 0.29; Zn 2.27 -0.16 1.61; O 0.89 -1.51 2.25; O 1.03 -0.49 -2.69; Zn -2.15 1.88 -0.79; Zn 2.63 -0.62 -1.43; O -2.23 -0.46 2.31; O -2.25 0.90 -2.42; O -0.79 2.70 2.03"}, "end": {"hydrogen_is": "a hydroxyl", "hydrogen": [{"nearest_O_Å": 1.006, "next_O_Å": 1.66, "between_those_O_Å": 2.65, "nearest_O's_metals": "Zn at 1.98 Å (4 O), In at 2.23 Å (5 O), In at 2.31 Å (6 O)", "Bader_charge_e": 0.61}]}, "end_over_the_start_eV": {"r²SCAN": 0.22, "HSE06": 0.02, "DD-PBE0": 0.02, "HISS": -0.11, "HSE06, relaxed": 0.0}, "barrier_eV": {"r²SCAN": 0.77, "HSE06": 0.68, "DD-PBE0": 0.69, "HISS": 0.57, "HSE06, relaxed": 0.68}, "barrier's_range_across_methods": {"eV": 0.2, "percent_of_their_mean": 29}, "notes": ["It has no rates, as the start or the saddle has another imaginary mode, or the saddle none."]}, {"hop": "the proton moves to another O", "saddles_on_the_way": 2, "H_moves_Å": [3.73], "film's_change": {"furthest_move": "Zn by 1.23 Å", "move_over_0.5_Å": "1 Zn and 3 O", "bonds_broken": "1 In–O and 2 Zn–O", "bonds_made": "1 In–O and 1 Zn–O"}, "saddle": {"its_unstable_mode_moves_most": "H", "hydrogen": [{"nearest_O_Å": 1.146, "next_O_Å": 1.33, "between_those_O_Å": 2.46, "nearest_O's_metals": "Zn at 2.02 Å (4 O), In at 2.14 Å (4 O), Zn at 2.20 Å (4 O), In at 2.44 Å (6 O)", "Bader_charge_e": 0.6}], "atoms_within_3.5_Å_of_the_moving_H_xyz": "H 0.00 0.00 0.00; O 0.45 -0.75 0.74; O -0.21 1.00 -0.85; In 2.09 0.63 0.76; In -1.19 0.54 2.00; In 0.02 -0.38 -2.49; O 0.64 1.68 1.87; Zn 1.02 -2.38 -0.64; O -2.34 -1.12 1.18; O 1.92 -1.19 -1.75; O -0.72 -2.18 -1.71; Zn -2.36 -1.85 -0.78; Zn 0.38 -2.19 2.17; Zn 1.03 2.37 -1.72; O -2.55 1.67 0.61; In -2.14 2.11 -1.40; O 2.69 2.05 -0.65", "imaginary_wavenumber_cm⁻¹": 762}, "end": {"hydrogen_is": "a hydroxyl", "hydrogen": [{"nearest_O_Å": 1.003, "next_O_Å": 1.64, "between_those_O_Å": 2.61, "nearest_O's_metals": "Zn at 2.02 Å (4 O), In at 2.21 Å (5 O), In at 2.34 Å (6 O)", "Bader_charge_e": 0.62}]}, "end_over_the_start_eV": {"r²SCAN": 0.07, "HSE06": 0.03, "DD-PBE0": 0.03, "HISS": -0.03, "HSE06, relaxed": 0.0}, "barrier_eV": {"r²SCAN": 1.15, "HSE06": 1.05, "DD-PBE0": 1.06, "HISS": 1.01, "HSE06, relaxed": 0.97}, "barrier's_range_across_methods": {"eV": 0.18, "percent_of_their_mean": 17}, "zero-point_change_eV": -0.08, "rates": {"100 °C": {"prefactor_THz": 170.0, "log10_of_the_rate_per_second": {"r²SCAN": -1.3, "HSE06": 0.0, "DD-PBE0": -0.1, "HISS": 0.5, "HSE06, relaxed": 1.1}, "range_in_decades": 2.4, "H's_rate_over_D's": 4.4}, "250 °C": {"prefactor_THz": 61.0, "log10_of_the_rate_per_second": {"r²SCAN": 2.7, "HSE06": 3.7, "DD-PBE0": 3.6, "HISS": 4.0, "HSE06, relaxed": 4.4}, "range_in_decades": 1.7, "H's_rate_over_D's": 2.9}, "400 °C": {"prefactor_THz": 36.0, "log10_of_the_rate_per_second": {"r²SCAN": 4.9, "HSE06": 5.7, "DD-PBE0": 5.6, "HISS": 6.0, "HSE06, relaxed": 6.3}, "range_in_decades": 1.3, "H's_rate_over_D's": 2.4}}}]}, {"charge": "−1", "start": {"hydrogen_is": "H on metal", "hydrogen": [{"nearest_O_Å": 2.622, "its_metals": "Zn at 1.66 Å (3 O), In at 1.88 Å (5 O)", "Bader_charge_e": -0.43}]}, "search": "64 relaxations at neighbouring places, 32 NEBs and 37 saddles", "ionising": "It can give electrons to the conduction band, as it becomes a hydroxyl. In r²SCAN the lowest such way found has its top 1.10 eV over the start. That is only an upper bound, and has no rate, since the band lies well over its true edge at this k-point.", "hops": [{"hop": "from H on metal to a hydroxyl", "saddles_on_the_way": 1, "H_moves_Å": [1.47], "film's_change": {"furthest_move": "O by 0.58 Å", "move_over_0.5_Å": "1 O", "bonds_broken": "1 In–O and 1 Zn–O", "bonds_made": "1 Zn–O"}, "saddle": {"its_unstable_mode_moves_most": "H", "hydrogen": [{"nearest_O_Å": 1.495, "its_metals": "Zn at 1.94 Å (3 O), In at 2.09 Å (4 O)", "Bader_charge_e": -0.03}], "atoms_within_3.5_Å_of_the_moving_H_xyz": "H 0.00 0.00 0.00; O -0.49 1.09 0.89; Zn 0.83 -1.73 0.29; In -0.32 -0.48 -2.01; O -0.01 -1.71 2.06; Zn 1.03 2.34 0.83; In -1.91 1.92 -0.56; O -2.37 0.07 -1.46; O -0.32 1.86 -2.13; O 2.69 -1.01 0.33; O 2.28 1.82 -0.60; In -0.68 0.18 2.92; Zn 2.70 0.02 -1.34; O -1.01 -2.58 -1.79; Zn 2.67 -0.18 2.06", "imaginary_wavenumber_cm⁻¹": 1234}, "end": {"hydrogen_is": "a hydroxyl", "hydrogen": [{"nearest_O_Å": 0.982, "next_O_Å": 2.55, "between_those_O_Å": 3.07, "nearest_O's_metals": "Zn at 2.04 Å (4 O), In at 2.28 Å (6 O), In at 2.32 Å (6 O)", "Bader_charge_e": 0.53}], "trapped_electrons": {"of_the_highest_filled_level": "In with 4 O has 17% (and gains 0.69 e), Zn with 3 O has 13% (and gains 0.33 e)", "closest_of_those_metals": "In–Zn at 2.74 Å, against 3.32 in the perfect film"}}, "end_over_the_start_eV": {"r²SCAN": -0.04, "HSE06": -0.18, "DD-PBE0": -0.17, "HISS": -0.04, "HSE06, relaxed": -0.18}, "barrier_eV": {"r²SCAN": 0.85, "HSE06": 0.87, "DD-PBE0": 0.88, "HISS": 1.08, "HSE06, relaxed": 0.88}, "barrier's_range_across_methods": {"eV": 0.23, "percent_of_their_mean": 25}, "zero-point_change_eV": -0.08, "rates": {"100 °C": {"prefactor_THz": 180.0, "log10_of_the_rate_per_second": {"HSE06": 2.4, "DD-PBE0": 2.3, "HISS": -0.4, "HSE06, relaxed": 2.3}, "range_in_decades": 2.8, "H's_rate_over_D's": 4.0}, "250 °C": {"prefactor_THz": 57.0, "log10_of_the_rate_per_second": {"HSE06": 5.3, "DD-PBE0": 5.2, "HISS": 3.3, "HSE06, relaxed": 5.2}, "range_in_decades": 2.0, "H's_rate_over_D's": 2.3}, "400 °C": {"prefactor_THz": 37.0, "log10_of_the_rate_per_second": {"HSE06": 7.0, "DD-PBE0": 6.9, "HISS": 5.5, "HSE06, relaxed": 6.9}, "range_in_decades": 1.6, "H's_rate_over_D's": 1.9}}, "notes": ["At the saddle, in r²SCAN, the highest filled level lies over the conduction edge or within 0.3 eV of it, so in a larger cell the band may take its electrons.", "At the end, in r²SCAN, the highest filled level lies over the conduction edge or within 0.3 eV of it, so in a larger cell the band may take its electrons."]}, {"hop": "H moves among the metals", "saddles_on_the_way": 1, "at_the_highest": "a rearrangement on the way", "H_moves_Å": [2.74], "film's_change": {"furthest_move": "Zn by 0.89 Å", "move_over_0.5_Å": "1 Zn and 2 O", "bonds_broken": "1 In–O and 2 Zn–O", "bonds_made": "2 Zn–O"}, "saddle": {"its_unstable_mode_moves_most": "H", "hydrogen": [{"nearest_O_Å": 2.44, "its_metals": "Zn at 1.68 Å (4 O), Zn at 1.99 Å (4 O), In at 2.28 Å (6 O)", "Bader_charge_e": -0.43}], "atoms_within_3.5_Å_of_the_moving_H_xyz": "H 0.00 0.00 0.00; Zn -0.38 -1.09 1.22; Zn 1.90 -0.56 -0.23; In -1.40 -0.73 -1.64; O 0.75 -0.95 -2.12; O 1.81 -0.16 1.75; O -0.84 -2.43 -0.20; O -1.22 0.62 2.33; O -0.91 1.38 -2.17; O 0.74 2.66 0.49; In 0.73 1.62 2.36; O -3.08 0.04 -0.46; In -0.53 3.18 -1.12; O 2.40 -2.42 -0.23; In 1.03 0.96 -3.14", "imaginary_wavenumber_cm⁻¹": 138}, "end": {"hydrogen_is": "H on metal", "hydrogen": [{"nearest_O_Å": 2.484, "its_metals": "Zn at 1.68 Å (4 O), In at 1.92 Å (5 O)", "Bader_charge_e": -0.43}]}, "end_over_the_start_eV": {"r²SCAN": 0.78, "HSE06": 0.78, "DD-PBE0": 0.78, "HISS": 0.87}, "barrier_eV": {"r²SCAN": 0.95, "HSE06": 0.96, "DD-PBE0": 0.96, "HISS": 1.13, "HSE06, relaxed": 0.96}, "barrier's_range_across_methods": {"eV": 0.18, "percent_of_their_mean": 18}, "zero-point_change_eV": -0.06, "rates": {"100 °C": {"prefactor_THz": 77.0, "log10_of_the_rate_per_second": {"r²SCAN": 1.1, "HSE06": 0.9, "DD-PBE0": 0.9, "HISS": -1.4, "HSE06, relaxed": 0.9}, "range_in_decades": 2.4, "H's_rate_over_D's": 1.2}, "250 °C": {"prefactor_THz": 60.0, "log10_of_the_rate_per_second": {"r²SCAN": 4.7, "HSE06": 4.5, "DD-PBE0": 4.5, "HISS": 2.9, "HSE06, relaxed": 4.5}, "range_in_decades": 1.7, "H's_rate_over_D's": 1.1}, "400 °C": {"prefactor_THz": 53.0, "log10_of_the_rate_per_second": {"r²SCAN": 6.6, "HSE06": 6.5, "DD-PBE0": 6.5, "HISS": 5.3, "HSE06, relaxed": 6.5}, "range_in_decades": 1.4, "H's_rate_over_D's": 1.1}}, "notes": ["At the end, relaxing in HSE06 led to another structure, with a move of 0.5 Å, so that has no value."]}]}], "note_on_the_runs": "A run of rough relaxations has up to four, with the time of all and the steps of the longest.", "run_times": ["rough r²SCAN relaxations of a search, in our DFT code, 22 runs (163 atoms): 91 to 778 s each on 8 vCPUs (AMD EPYC, Intel Xeon).", "rough r²SCAN bands, with their saddles and descents, in our DFT code, 66 runs (163 atoms): 128 to 1,888 s each on 8 vCPUs (AMD EPYC).", "r²SCAN saddle search and single point, in our DFT code, 6 runs (163 atoms): 179 to 252 s each on 8 vCPUs (AMD EPYC).", "single points in HSE06, DD-PBE0, HISS, with the search for lower states, in our DFT code, 9 runs (163 atoms): 36 to 91 s each on one H200.", "HSE06 saddle search and single point, in our DFT code, 5 runs (163 atoms): 28 to 50 s each on one H200.", "r²SCAN relaxation and single point, in our DFT code, 5 runs (163 atoms): 159 to 243 s each on 8 vCPUs (AMD EPYC, Intel Xeon).", "HSE06 relaxation and single point, in our DFT code, 4 runs (163 atoms): 20 to 24 s each on one H200.", "the whole cell's rough r²SCAN force constants, by finite differences, in our DFT code, 6 runs (163 atoms): 148 to 158 s each on one H200.", "the whole cell's rough r²SCAN force constants, by finite differences, in our DFT code (163 atoms): 181 s on one H100.", "single points in HSE06, DD-PBE0, HISS, with the search for lower states, in our DFT code (163 atoms): 39 s on one H100.", "HSE06 relaxation and single point, in our DFT code (163 atoms): 22 s on one H100."]}